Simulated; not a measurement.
{"formula": "CsB3O5", "space_group": "P2_12_12_1", "property": "infrared spectrum", "method": {"name": "r²SCAN, from the harmonic vibrations at Γ and the Born charges", "program": "dft", "known_error": "In our tests of r²SCAN on 200 measured infrared and Raman lines of 41 crystals, half of the frequencies were within 1.6% and nine in ten within 7%, soft ones worst, but no intensity was compared with a measurement."}, "notes": ["By symmetry, the optical modes are 27A, seen in Raman spectra alone; and 26B1 + 26B2 + 26B3, seen in both Raman and infrared spectra.", "Only a few kinds of bond are examined in naming a mode's motion, so it may also stretch others.", "The lines are at their harmonic, transverse frequencies. Stability away from Γ wasn't calculated. Intensities are areas, averaged over directions and for a mole of the formula as it's written. A relative one has the largest as 100, and is null where symmetry forbids the line. Brackets give the direction of the field that is absorbed. Only the main shares of the kinetic energy are given.", "The remaining notes are on the crystal's structure and ground state.", "The gap in r²SCAN is typically 20 to 30% too narrow, by our tests."], "caution": "Some of these results are doubtful; see the notes after them.", "values": {"infrared_active_lines": 78, "strongest_line_cm-1": 910, "its_intensity_km_per_mol": 780, "total_intensity_km_per_mol": 7210, "highest_polar_longitudinal_frequency_cm-1": 1532, "lines": [{"frequency_cm-1": 30, "symmetry": "A", "relative_intensity": null, "raman_active": true, "kinetic_energy": "Cs 81%, O 15%"}, {"frequency_cm-1": 46, "symmetry": "A", "relative_intensity": null, "raman_active": true, "kinetic_energy": "Cs 89%"}, {"frequency_cm-1": 46, "symmetry": "B2 (∥ b)", "relative_intensity": 0, "raman_active": true, "kinetic_energy": "Cs 98%"}, {"frequency_cm-1": 49, "symmetry": "B3 (∥ a)", "relative_intensity": 0, "raman_active": true, "kinetic_energy": "Cs 97%"}, {"frequency_cm-1": 58, "symmetry": "A", "relative_intensity": null, "raman_active": true, "kinetic_energy": "Cs 83%"}, {"frequency_cm-1": 58, "symmetry": "B1 (∥ c)", "relative_intensity": 0, "raman_active": true, "kinetic_energy": "Cs 89%"}, {"frequency_cm-1": 62, "symmetry": "B3 (∥ a)", "relative_intensity": 0, "raman_active": true, "kinetic_energy": "Cs 99%"}, {"frequency_cm-1": 64, "symmetry": "B1 (∥ c)", "relative_intensity": 3, "raman_active": true, "kinetic_energy": "Cs 55%, O 33%"}, {"frequency_cm-1": 68, "symmetry": "B2 (∥ b)", "relative_intensity": 2, "raman_active": true, "kinetic_energy": "Cs 66%, O 25%"}, {"frequency_cm-1": 70, "symmetry": "A", "relative_intensity": null, "raman_active": true, "kinetic_energy": "O 61%, Cs 23%, B 16%"}, {"frequency_cm-1": 76, "symmetry": "B1 (∥ c)", "relative_intensity": 0, "raman_active": true, "kinetic_energy": "Cs 98%"}, {"frequency_cm-1": 79, "symmetry": "B3 (∥ a)", "relative_intensity": 3, "raman_active": true, "kinetic_energy": "O 55%, Cs 31%"}, {"frequency_cm-1": 80, "symmetry": "B2 (∥ b)", "relative_intensity": 1, "raman_active": true, "kinetic_energy": "Cs 79%, O 15%"}, {"frequency_cm-1": 93, "symmetry": "A", "relative_intensity": null, "raman_active": true, "kinetic_energy": "O 61%, Cs 23%, B 16%"}, {"frequency_cm-1": 101, "symmetry": "B3 (∥ a)", "relative_intensity": 2, "raman_active": true, "kinetic_energy": "O 69%, Cs 18%"}, {"frequency_cm-1": 110, "symmetry": "B2 (∥ b)", "relative_intensity": 0, "raman_active": true, "kinetic_energy": "O 87%"}, {"frequency_cm-1": 115, "symmetry": "B1 (∥ c)", "relative_intensity": 0, "raman_active": true, "kinetic_energy": "O 89%"}, {"frequency_cm-1": 139, "symmetry": "A", "relative_intensity": null, "raman_active": true, "kinetic_energy": "O 87%"}, {"frequency_cm-1": 140, "symmetry": "B2 (∥ b)", "relative_intensity": 0, "raman_active": true, "kinetic_energy": "O 80%, B 20%"}, {"frequency_cm-1": 143, "symmetry": "B3 (∥ a)", "relative_intensity": 0, "raman_active": true, "kinetic_energy": "O 88%"}, {"frequency_cm-1": 148, "symmetry": "B2 (∥ b)", "relative_intensity": 0, "raman_active": true, "kinetic_energy": "O 91%"}, {"frequency_cm-1": 159, "symmetry": "A", "relative_intensity": null, "raman_active": true, "kinetic_energy": "O 87%"}, {"frequency_cm-1": 161, "symmetry": "B1 (∥ c)", "relative_intensity": 0, "raman_active": true, "kinetic_energy": "O 93%"}, {"frequency_cm-1": 186, "symmetry": "B1 (∥ c)", "relative_intensity": 0, "raman_active": true, "kinetic_energy": "O 84%, B 15%"}, {"frequency_cm-1": 202, "symmetry": "B3 (∥ a)", "relative_intensity": 0, "raman_active": true, "kinetic_energy": "O 85%"}, {"frequency_cm-1": 209, "symmetry": "B2 (∥ b)", "relative_intensity": 0, "raman_active": true, "kinetic_energy": "O 86%"}, {"frequency_cm-1": 251, "symmetry": "B1 (∥ c)", "relative_intensity": 0, "raman_active": true, "kinetic_energy": "O 78%, B 22%"}, {"frequency_cm-1": 271, "symmetry": "A", "relative_intensity": null, "raman_active": true, "kinetic_energy": "O 82%, B 18%"}, {"frequency_cm-1": 286, "symmetry": "B2 (∥ b)", "relative_intensity": 0, "raman_active": true, "kinetic_energy": "O 80%, B 20%"}, {"frequency_cm-1": 292, "symmetry": "A", "relative_intensity": null, "raman_active": true, "kinetic_energy": "O 81%, B 18%"}, {"frequency_cm-1": 303, "symmetry": "B3 (∥ a)", "relative_intensity": 0, "raman_active": true, "kinetic_energy": "O 78%, B 22%"}, {"frequency_cm-1": 328, "symmetry": "B3 (∥ a)", "relative_intensity": 0, "raman_active": true, "kinetic_energy": "O 89%"}, {"frequency_cm-1": 330, "symmetry": "B1 (∥ c)", "relative_intensity": 0, "raman_active": true, "kinetic_energy": "O 82%, B 18%"}, {"frequency_cm-1": 359, "symmetry": "B3 (∥ a)", "relative_intensity": 0, "raman_active": true, "kinetic_energy": "O 89%"}, {"frequency_cm-1": 360, "symmetry": "B2 (∥ b)", "relative_intensity": 0, "raman_active": true, "kinetic_energy": "O 89%"}, {"frequency_cm-1": 380, "symmetry": "A", "relative_intensity": null, "raman_active": true, "kinetic_energy": "O 79%, B 21%"}, {"frequency_cm-1": 381, "symmetry": "B1 (∥ c)", "relative_intensity": 0, "raman_active": true, "kinetic_energy": "O 91%"}, {"frequency_cm-1": 396, "symmetry": "A", "relative_intensity": null, "raman_active": true, "kinetic_energy": "O 94%"}, {"frequency_cm-1": 414, "symmetry": "B2 (∥ b)", "relative_intensity": 0, "raman_active": true, "kinetic_energy": "O 82%, B 18%"}, {"frequency_cm-1": 424, "symmetry": "B1 (∥ c)", "relative_intensity": 0, "raman_active": true, "kinetic_energy": "O 83%, B 17%"}, {"frequency_cm-1": 444, "symmetry": "B2 (∥ b)", "relative_intensity": 0, "raman_active": true, "kinetic_energy": "O 87%"}, {"frequency_cm-1": 447, "symmetry": "B3 (∥ a)", "relative_intensity": 0, "raman_active": true, "kinetic_energy": "O 88%"}, {"frequency_cm-1": 483, "symmetry": "A", "relative_intensity": null, "raman_active": true, "kinetic_energy": "O 76%, B 24%"}, {"frequency_cm-1": 485, "symmetry": "B1 (∥ c)", "relative_intensity": 0, "raman_active": true, "kinetic_energy": "O 88%"}, {"frequency_cm-1": 490, "symmetry": "B3 (∥ a)", "relative_intensity": 0, "raman_active": true, "kinetic_energy": "O 88%"}, {"frequency_cm-1": 532, "symmetry": "A", "relative_intensity": null, "raman_active": true, "kinetic_energy": "O 77%, B 23%"}, {"frequency_cm-1": 542, "symmetry": "B1 (∥ c)", "relative_intensity": 2, "raman_active": true, "kinetic_energy": "O 69%, B 31%"}, {"frequency_cm-1": 544, "symmetry": "B2 (∥ b)", "relative_intensity": 3, "raman_active": true, "kinetic_energy": "O 70%, B 30%"}, {"frequency_cm-1": 560, "symmetry": "B3 (∥ a)", "relative_intensity": 1, "raman_active": true, "kinetic_energy": "O 63%, B 37%"}, {"frequency_cm-1": 571, "symmetry": "A", "relative_intensity": null, "raman_active": true, "kinetic_energy": "O 78%, B 22%"}, {"frequency_cm-1": 574, "symmetry": "B1 (∥ c)", "relative_intensity": 0, "raman_active": true, "kinetic_energy": "O 71%, B 29%"}, {"frequency_cm-1": 585, "symmetry": "B3 (∥ a)", "relative_intensity": 0, "raman_active": true, "kinetic_energy": "O 75%, B 25%"}, {"frequency_cm-1": 639, "symmetry": "B2 (∥ b)", "relative_intensity": 0, "raman_active": true, "kinetic_energy": "O 55%, B 45%"}, {"frequency_cm-1": 646, "symmetry": "B3 (∥ a)", "relative_intensity": 0, "raman_active": true, "kinetic_energy": "O 64%, B 36%"}, {"frequency_cm-1": 662, "symmetry": "A", "relative_intensity": null, "raman_active": true, "kinetic_energy": "B 54%, O 46%"}, {"frequency_cm-1": 664, "symmetry": "B2 (∥ b)", "relative_intensity": 0, "raman_active": true, "kinetic_energy": "O 64%, B 36%"}, {"frequency_cm-1": 670, "symmetry": "B1 (∥ c)", "relative_intensity": 1, "raman_active": true, "kinetic_energy": "B 71%, O 29%"}, {"frequency_cm-1": 693, "symmetry": "B3 (∥ a)", "relative_intensity": 0, "raman_active": true, "kinetic_energy": "B 78%, O 22%"}, {"frequency_cm-1": 701, "symmetry": "A", "relative_intensity": null, "raman_active": true, "kinetic_energy": "B 54%, O 46%"}, {"frequency_cm-1": 711, "symmetry": "B1 (∥ c)", "relative_intensity": 5, "raman_active": true, "kinetic_energy": "B 73%, O 27%"}, {"frequency_cm-1": 714, "symmetry": "B2 (∥ b)", "relative_intensity": 0, "raman_active": true, "kinetic_energy": "B 62%, O 38%"}, {"frequency_cm-1": 717, "symmetry": "B3 (∥ a)", "relative_intensity": 6, "raman_active": true, "kinetic_energy": "B 68%, O 32%"}, {"frequency_cm-1": 726, "symmetry": "A", "relative_intensity": null, "raman_active": true, "kinetic_energy": "B 67%, O 33%"}, {"frequency_cm-1": 739, "symmetry": "B2 (∥ b)", "relative_intensity": 0, "raman_active": true, "kinetic_energy": "O 51%, B 49%"}, {"frequency_cm-1": 754, "symmetry": "B1 (∥ c)", "relative_intensity": 3, "raman_active": true, "kinetic_energy": "O 78%, B 22%"}, {"frequency_cm-1": 758, "symmetry": "A", "relative_intensity": null, "raman_active": true, "kinetic_energy": "O 93%"}, {"frequency_cm-1": 761, "symmetry": "B2 (∥ b)", "relative_intensity": 9, "raman_active": true, "kinetic_energy": "O 86%"}, {"frequency_cm-1": 762, "symmetry": "B3 (∥ a)", "relative_intensity": 5, "raman_active": true, "kinetic_energy": "O 92%"}, {"frequency_cm-1": 772, "symmetry": "B1 (∥ c)", "relative_intensity": 0, "raman_active": true, "kinetic_energy": "O 77%, B 23%"}, {"frequency_cm-1": 828, "symmetry": "B3 (∥ a)", "relative_intensity": 1, "raman_active": true, "kinetic_energy": "O 69%, B 31%"}, {"frequency_cm-1": 834, "symmetry": "B1 (∥ c)", "relative_intensity": 0, "raman_active": true, "kinetic_energy": "O 77%, B 23%"}, {"frequency_cm-1": 862, "symmetry": "B2 (∥ b)", "relative_intensity": 18, "raman_active": true, "kinetic_energy": "O 62%, B 38%"}, {"frequency_cm-1": 881, "symmetry": "A", "relative_intensity": null, "raman_active": true, "kinetic_energy": "B 56%, O 44%", "motion": "stretches B–O"}, {"frequency_cm-1": 910, "symmetry": "B1 (∥ c)", "relative_intensity": 100, "raman_active": true, "kinetic_energy": "B 63%, O 37%", "motion": "stretches B–O"}, {"frequency_cm-1": 930, "symmetry": "A", "relative_intensity": null, "raman_active": true, "kinetic_energy": "B 72%, O 28%", "motion": "stretches B–O"}, {"frequency_cm-1": 933, "symmetry": "B3 (∥ a)", "relative_intensity": 36, "raman_active": true, "kinetic_energy": "B 57%, O 43%", "motion": "stretches B–O"}, {"frequency_cm-1": 935, "symmetry": "B2 (∥ b)", "relative_intensity": 87, "raman_active": true, "kinetic_energy": "B 64%, O 36%", "motion": "stretches B–O"}, {"frequency_cm-1": 956, "symmetry": "B1 (∥ c)", "relative_intensity": 28, "raman_active": true, "kinetic_energy": "B 55%, O 45%", "motion": "stretches B–O"}, {"frequency_cm-1": 962, "symmetry": "A", "relative_intensity": null, "raman_active": true, "kinetic_energy": "O 69%, B 31%", "motion": "stretches B–O"}, {"frequency_cm-1": 966, "symmetry": "B3 (∥ a)", "relative_intensity": 74, "raman_active": true, "kinetic_energy": "B 63%, O 37%", "motion": "stretches B–O"}, {"frequency_cm-1": 967, "symmetry": "B2 (∥ b)", "relative_intensity": 41, "raman_active": true, "kinetic_energy": "O 51%, B 49%", "motion": "stretches B–O"}, {"frequency_cm-1": 993, "symmetry": "A", "relative_intensity": null, "raman_active": true, "kinetic_energy": "O 54%, B 46%", "motion": "stretches B–O"}, {"frequency_cm-1": 1033, "symmetry": "B2 (∥ b)", "relative_intensity": 7, "raman_active": true, "kinetic_energy": "B 54%, O 46%", "motion": "stretches B–O"}, {"frequency_cm-1": 1073, "symmetry": "B1 (∥ c)", "relative_intensity": 1, "raman_active": true, "kinetic_energy": "B 64%, O 36%", "motion": "stretches B–O"}, {"frequency_cm-1": 1079, "symmetry": "B3 (∥ a)", "relative_intensity": 2, "raman_active": true, "kinetic_energy": "O 73%, B 27%", "motion": "stretches B–O"}, {"frequency_cm-1": 1087, "symmetry": "A", "relative_intensity": null, "raman_active": true, "kinetic_energy": "O 73%, B 27%", "motion": "stretches B–O"}, {"frequency_cm-1": 1094, "symmetry": "B2 (∥ b)", "relative_intensity": 26, "raman_active": true, "kinetic_energy": "O 70%, B 30%", "motion": "stretches B–O"}, {"frequency_cm-1": 1097, "symmetry": "B1 (∥ c)", "relative_intensity": 20, "raman_active": true, "kinetic_energy": "O 72%, B 28%", "motion": "stretches B–O"}, {"frequency_cm-1": 1111, "symmetry": "B3 (∥ a)", "relative_intensity": 0, "raman_active": true, "kinetic_energy": "B 51%, O 49%", "motion": "stretches B–O"}, {"frequency_cm-1": 1254, "symmetry": "A", "relative_intensity": null, "raman_active": true, "kinetic_energy": "B 65%, O 35%", "motion": "stretches B–O"}, {"frequency_cm-1": 1264, "symmetry": "B1 (∥ c)", "relative_intensity": 69, "raman_active": true, "kinetic_energy": "B 66%, O 34%", "motion": "stretches B–O"}, {"frequency_cm-1": 1274, "symmetry": "B3 (∥ a)", "relative_intensity": 72, "raman_active": true, "kinetic_energy": "B 66%, O 34%", "motion": "stretches B–O"}, {"frequency_cm-1": 1278, "symmetry": "B2 (∥ b)", "relative_intensity": 16, "raman_active": true, "kinetic_energy": "B 66%, O 34%", "motion": "stretches B–O"}, {"frequency_cm-1": 1339, "symmetry": "B3 (∥ a)", "relative_intensity": 28, "raman_active": true, "kinetic_energy": "B 75%, O 25%", "motion": "stretches B–O"}, {"frequency_cm-1": 1344, "symmetry": "B1 (∥ c)", "relative_intensity": 10, "raman_active": true, "kinetic_energy": "B 73%, O 27%", "motion": "stretches B–O"}, {"frequency_cm-1": 1348, "symmetry": "B2 (∥ b)", "relative_intensity": 84, "raman_active": true, "kinetic_energy": "B 71%, O 29%", "motion": "stretches B–O"}, {"frequency_cm-1": 1364, "symmetry": "A", "relative_intensity": null, "raman_active": true, "kinetic_energy": "B 68%, O 32%", "motion": "stretches B–O"}, {"frequency_cm-1": 1368, "symmetry": "A", "relative_intensity": null, "raman_active": true, "kinetic_energy": "B 74%, O 26%", "motion": "stretches B–O"}, {"frequency_cm-1": 1381, "symmetry": "B1 (∥ c)", "relative_intensity": 13, "raman_active": true, "kinetic_energy": "B 73%, O 27%", "motion": "stretches B–O"}, {"frequency_cm-1": 1381, "symmetry": "B2 (∥ b)", "relative_intensity": 29, "raman_active": true, "kinetic_energy": "B 78%, O 22%", "motion": "stretches B–O"}, {"frequency_cm-1": 1415, "symmetry": "B3 (∥ a)", "relative_intensity": 27, "raman_active": true, "kinetic_energy": "B 74%, O 26%", "motion": "stretches B–O"}, {"frequency_cm-1": 1418, "symmetry": "A", "relative_intensity": null, "raman_active": true, "kinetic_energy": "B 80%, O 20%", "motion": "stretches B–O"}, {"frequency_cm-1": 1471, "symmetry": "B3 (∥ a)", "relative_intensity": 6, "raman_active": true, "kinetic_energy": "B 70%, O 30%", "motion": "stretches B–O"}, {"frequency_cm-1": 1480, "symmetry": "B2 (∥ b)", "relative_intensity": 64, "raman_active": true, "kinetic_energy": "B 69%, O 31%", "motion": "stretches B–O"}, {"frequency_cm-1": 1521, "symmetry": "B1 (∥ c)", "relative_intensity": 10, "raman_active": true, "kinetic_energy": "B 68%, O 32%", "motion": "stretches B–O"}]}, "structure": {"cell": {"a": 6.047, "b": 8.48, "c": 9.599}, "sites": [["Cs", "4a", 0.0072, 0.2359, 0.1326], ["B", "4a", 0.0306, 0.9255, 0.8038], ["B", "4a", 0.071, 0.1472, 0.6445], ["B", "4a", 0.2364, 0.6275, 0.033], ["O", "4a", 0.0447, 0.7697, 0.7745], ["O", "4a", 0.0891, 0.5619, 0.944], ["O", "4a", 0.1277, 0.4804, 0.6026], ["O", "4a", 0.1682, 0.03, 0.7387], ["O", "4a", 0.2502, 0.2159, 0.5608]], "relaxed_in": "r²SCAN", "starting_structure": "a measured one from the Crystallography Open Database"}, "ground_state": {"method": "r²SCAN", "program": "dft", "energy_above_hull_meV_per_atom": 0, "magnetic_order": "none"}, "notes_on_the_results": {"notes": ["The second strongest line, at 935 cm⁻¹, is 87% as strong as the strongest, so a small error could make them change places.", "The Born charges, as means over directions and each element's atoms, are 1.34 for Cs, 2.19 for B and −1.58 for O. A line's dipole needn't follow from the mean Born charges, since their principal values run from 0.69 to 3.02 for B and from −2.68 to −0.67 for O."]}, "run_times": {"this_property": ["r²SCAN DFPT Γ-point phonons, permittivity and Born charges with their ground state (36 atoms, 24 k-points, further k-points of its own for the field's response): 73 s on 16 vCPUs (AMD EPYC)."]}}